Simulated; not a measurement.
{"film": "amorphous In–Ga–Zn oxide (In:Ga:Zn = 1:1:4)", "defect": "one H in an oxygen vacancy", "method": "Plane-wave PAW DFT in VASP 6.6.1, with the potentials In_d, Ga_d_GW, Zn, O and H, at 450 eV, in a periodic amorphous cell of about 72 metal atoms, made self-consistent at the one k-point (¼, ¼, ¼). Each run begins with a rough one in PBEsol, which in a charged cell gives a BRMIX warning, as it starts from neutral atoms. Every run is a single point at a structure that r²SCAN relaxed in our DFT code, in a cell that a learned potential had quenched. A defect's structure is a minimum from a search about one site. It needn't be the lowest there, nor its charge the stable one. The cell has one defect for about 100 O, and a uniform background cancels any charge. Its O are matched to the perfect film's by the least movement, which also names any vacant site, and a distance from the defect is from the nearest of that site and its H. r²SCAN and LAK are meta-GGAs, and HSE06 is a screened hybrid. A quadrupole coupling, as NMR sees it, is C_Q = eQV_zz/h, where V_zz is the largest principal value in size of the electric field gradient at the nucleus, with the atoms at rest and no spin. η is that tensor's asymmetry, from 0 to 1, and near 1 the sign of C_Q means little. Q is 2.85783 for ²H, −25.58 for ¹⁷O, 772 for ¹¹⁵In, 107 for ⁷¹Ga and 122 for ⁶⁷Zn, in mb (Pyykkö, Mol. Phys. 116, 1328, 2018), the last good to 8%. The cores are frozen, so their polarisation is left out. The atoms described are any H, any hydroxyl's O, the nearest metal to any H on metal and, where electrons are trapped, the nearby metal or pair of metals whose spheres gain most s electrons in r²SCAN. Beside an H, those must also match the metals that hold the electrons in our DFT code. If that leaves no O or no metal, the most changed one is added, which is that within 4 Å whose 1s level the defect moves most, up or down. In, Ga and Zn count as bonded to O within 2.65, 2.35 and 2.5 Å, and to H within 2.45, 2.2 and 2.25, and H to O within 1.3.", "film's_making": "The film is modelled by 6 cubic, periodic and stoichiometric cells of 156 atoms, with no surface and no hydrogen of their own. A learned potential cooled each from a melt, at 10 K/ps from 1,900 to 700 K, at no pressure. 2 more of this film's cells were dropped for beginning to crystallise. r²SCAN relaxed the cells to zero pressure, though a cube keeps a shear stress of about 1 GPa, and aged them: it put a vacancy (neutral, and +2) or a proton at each O, or a hydride beside each metal atom, relaxed, undid that and relaxed again, and kept any form that was over 0.04 eV lower with no O–O or metal–metal bond. A wider search can still find lower ones. A sputtered or ALD film isn't made so, and its structure may differ.", "known_errors": "Against PySCF's r²SCAN with all electrons in 11 small molecules, the gradients at In, Ga and Zn were on average 10 to 12% too small with the usual potentials, and 2 to 4% with semicore ones, which free the next s and p shells. With either they were about 4% too small at O, and 3% too large at H. In four cells of amorphous InGaZnO₄, semicore potentials raised In's by 10%, Ga's by 9% and Zn's by 4%. No value here is corrected for that. In five defects' cells with the usual potentials, a cutoff of 600 eV or four k-points moved an element's in r²SCAN by under 1% on average. No larger cell was tried, and no second code has repeated a film.", "lab_check": "Against seven measured couplings of Zn, Ga and O in crystalline oxides and hydroxides, r²SCAN's median miss was 20%, which misses our bar of 15%, LAK's 20% and HSE06's 18%. r²SCAN's were 20 to 26% too small at three Ga, 43% at the one Zn, and up to 17% too large at three O. With semicore potentials, which we tried afterwards, its median miss was 18%. We found none at In or H, or in a film.", "series": "Quadrupole couplings: single H atoms in oxygen vacancies in amorphous In–Ga–Zn oxide (In:Ga:Zn = 1:1:4)", "cell": {"name": "cell 4, site 125", "atoms_with_no_defect": "In12 Ga12 Zn48 O84", "side_Å": 12.52, "film's_density_g/cm³": 5.7}, "charge": "+1", "hydrogen_is": "H on metal", "metals_about_the_vacant_site_in_the_perfect_film": "InZn3", "atoms_within_4_Å_of_the_defect_or_described_below,_by_their_numbers_in_this_cell,_xyz_in_Å": "the vacant site: -0.25 0.10 0.17; H 155: 0.00 0.00 0.00; Zn 65: -0.38 -1.63 0.18; Zn 44: -0.15 0.59 -1.66; In 5: 0.39 0.89 2.13; Zn 25: -2.49 1.24 0.47; O 105: -1.76 1.67 -1.26; O 94: 1.57 -2.20 0.49; O 131: 1.51 2.10 0.96; O 122: -1.55 1.62 2.13; O 93: -1.84 -1.93 -1.14; O 79: 0.43 -0.98 2.89; O 87: -0.15 -0.61 -3.14; O 120: 0.87 2.19 -2.25; Zn 69: 2.92 -1.37 -0.77; O 152: -1.05 -2.90 1.43; O 115: -3.84 -0.12 0.23; Ga 14: -1.13 -1.97 2.99; O 76: 3.39 0.42 -1.33; In 10: 1.24 3.56 -0.60; Ga 15: -3.61 -1.33 -1.05; O 95: -2.67 -1.04 3.12", "nuclei": [{"nucleus": "²H of atom 155", "is": "an H on metal", "neighbours_(and_how_many_O_each_metal_has)": "Zn at 1.69 Å (3 O), Zn at 1.77 Å (3 O), In at 2.34 Å (4 O); nearest O at 2.73 and 2.75 Å", "C_Q_MHz": {"r²SCAN": -0.04, "LAK": -0.041, "HSE06": -0.042}, "η": {"r²SCAN": 0.89, "LAK": 0.87, "HSE06": 0.87}}, {"nucleus": "¹⁷O of atom 105", "is": "the most changed O within 4 Å", "neighbours_(and_how_many_O_each_metal_has)": "Zn at 1.93 Å (4 O), Zn at 1.96 Å (4 O), Zn at 1.98 Å (3 O), Zn at 2.01 Å (4 O)", "from_the_defect_Å": 2.6, "in_the_perfect_film": "Zn at 1.92 Å (4 O), Zn at 1.96 Å (4 O), Zn at 1.97 Å (4 O), Zn at 2.03 Å (4 O)", "moved_from_there_Å": 0.13, "in_the_perfect_film_in_r²SCAN": {"C_Q_MHz": 1.59, "η": 0.41}, "C_Q_MHz": {"r²SCAN": 1.67, "LAK": 1.61, "HSE06": 1.73}, "η": {"r²SCAN": 0.23, "LAK": 0.23, "HSE06": 0.21}}, {"nucleus": "⁶⁷Zn of atom 65", "is": "the nearest metal to an H on metal", "neighbours": "O at 1.91, 1.99 and 2.06 Å; H at 1.69 Å; nearest metal Zn at 2.89 Å", "from_the_defect_Å": 1.69, "in_the_perfect_film": "O at 1.88, 1.89, 2.02 and 2.08 Å; nearest metal Ga at 2.89 Å", "moved_from_there_Å": 0.16, "in_the_perfect_film_in_r²SCAN": {"C_Q_MHz": 32.8, "η": 0.84}, "C_Q_MHz": {"r²SCAN": 35.2, "LAK": 35.9, "HSE06": 35.6}, "η": {"r²SCAN": 0.27, "LAK": 0.27, "HSE06": 0.3}}], "other_atoms_within_4_Å": {"columns": "the atom (and its neighbours), its distance from the defect in Å, C_Q in MHz in the perfect film in r²SCAN, the same here in r²SCAN, LAK and HSE06, and η here in r²SCAN", "rows": ["Zn 44 (3 O and 1 H, was 4 O) 1.77 21.0 -19.1 -19.3 -19.9 0.85", "In 5 (4 O and 1 H, was 5 O) 2.20 201 -241 -241 -254 0.75", "Zn 25 (4 O) 2.53 22.5 26.3 26.8 26.9 0.30", "O 94 (GaZn3) 2.74 -3.62 -3.15 -3.02 -3.21 0.32", "O 131 (In3Zn) 2.76 2.37 -2.85 -2.60 -3.05 0.82", "O 122 (InZn3) 2.80 1.26 -1.29 -1.18 -1.45 0.23", "O 93 (GaZn3) 2.90 -3.36 -3.22 -3.13 -3.34 0.20", "O 79 (InGaZn2) 3.00 -2.15 2.73 2.56 2.90 0.79", "O 87 (Zn3) 3.20 4.16 4.35 4.08 4.48 0.28", "O 120 (In2Zn2) 3.26 -2.05 -1.82 -1.70 -1.92 0.97", "Zn 69 (4 O) 3.31 -19.5 -18.4 -18.7 -19.2 0.82", "O 152 (GaZn2) 3.35 4.36 4.82 4.43 5.07 0.35", "O 115 (GaZn2) 3.59 4.85 -4.71 -4.41 -4.91 1.00", "Ga 14 (4 O) 3.60 -11.1 11.1 11.0 -11.7 0.98", "O 76 (In2GaZn) 3.67 -2.92 -3.00 -2.93 -3.05 0.43", "In 10 (6 O) 3.82 113 89 89 93 0.30", "Ga 15 (4 O) 3.85 -16.9 -16.9 -16.9 -17.7 0.66", "O 95 (GaZn2) 3.97 5.21 5.32 4.93 5.52 0.28"]}, "run_times": ["r²SCAN ground state, with core levels and field gradients, in VASP, 2 runs (156 atoms): 608 to 666 s each on 16 vCPUs (AMD EPYC).", "LAK ground state, with core levels and field gradients, in VASP (156 atoms): 637 s on 16 vCPUs (AMD EPYC).", "HSE06 ground state, with core levels and field gradients, in VASP (156 atoms): 2,531 s on 16 vCPUs (Intel Xeon)."]}